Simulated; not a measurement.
{"property": "formation energy and charge levels of a defect in a 2D semiconductor or insulator", "host": "monolayer WSe₂ (2H)", "formula": "WSe2", "defect": "Ge on a site of Se", "symbol": "Ge_Se", "series": ["Atoms on a site of Se, in monolayer WSe₂, with what is put in changing", "Monolayers with Ge on the site of an anion, with the host changing", "Ge_Se in monolayer WSe₂, with the biaxial strain changing"], "method": "Plane-wave PAW DFT in our DFT code, on a free-standing monolayer that repeats only in its plane, with no symmetry and no vibrations. r²SCAN+rVV10 made 81 rough relaxations in a cell of 48 sites at one k-point, from different sites, remade bonds, random moves and net spins, and from the lowest neutral shapes among 120 relaxations in the learned potential PET-MAD and in another. r²SCAN+rVV10 relaxed the lowest few at each charge in the main cell of 108 sites at Γ, and HSE06, which has no dispersion here, relaxed the lowest few of those, and each charge's shape at the next. r²SCAN+rVV10 also tried HSE06's lowest. rev-vdW-DF2 relaxed only r²SCAN+rVV10's lowest, or failing that HSE06's. Each of these three functionals has its own lattice, which is held. Forces were brought under 0.025 eV/Å. The charges from −2 to +2 were tried. The screened hybrid is a single point on HSE06's structure. It is r²SCAN with a share of exact exchange that follows the sheet's calculated screening, from 6% at short range to 100% at long range. Spin–orbit coupling is only in the values that name it, which are single points with any moment along the normal. Each listed charge's lowest state in the main cell was tested by our DFT code's search for lower electronic states. A charged cell is corrected to a lone defect by our own form of the dielectric-slab correction (after Komsa and others, Phys. Rev. X 4, 031044), with r²SCAN+rVV10's static polarisabilities and the far atoms' potentials.", "lab_check_and_known_error": "This kind missed its lab check for levels, sites and ionisation energies, and passed it for the type of doping. The levels were measured by tunnelling in Mo and W dichalcogenides on substrates, while these sheets are free, and are themselves uncertain by 0.1 to 0.35 eV. With spin–orbit shifts added, HSE06's one-electron levels missed 21 measured depths by 0.30 eV on average (14% of the gap, against a mark of 10%), mostly by being shallower, and ordered 87% of clearly different pairs rightly. Its charge transition levels missed 12 by 0.29 eV (15%), the screened hybrid's by 0.27 (14%), and both ordered only 55% rightly. HSE06 had the measured type of doping in 24 of 26 cases, and the site, shape or spin in 10 of 14, some of them measured on thicker crystals, and two hosts' ionisation energies missed by 3% on average. Before doubtful measurements were set aside those were 25 of 29, 10 of 15 and, for three hosts, 6%. No formation energy was checked against a measurement. In r²SCAN+rVV10, and mostly in Mo and W dichalcogenides, a cell about twice as large moved formation energies and levels by 0.02 eV on average (under 1% of the mean energy or gap), though a shallow carrier's can move by 0.2. In that functional VASP repeated 49 formation energies to 0.02 eV on average (0.7% of their mean size), and 99 levels to under 0.01 eV (0.3% of the gap). In 59 cases from across this kind, a search with three times the starts found an HSE06 state that was over 0.1 eV lower (4% of a typical gap) at 10 of 195 charges, by up to 0.85 eV, though at none in a Mo or W dichalcogenide.", "definitions": "A defect counts as named while its guests stay near their sites and no other atom leaves its own by most of a bond. Other defects of the same atoms, such as swaps, weren't searched in full. Charge transition levels are thermodynamic, between the lowest shapes and spins found at each charge, and include the weakly screened energy of charging a sheet in vacuum. Of the band gaps, only the screened hybrid's and G₀W₀'s have that energy too, so a level just beyond another method's edge (a negative depth) can be inside a free sheet's gap. The screened hybrid's depths can be a few tenths of an eV too large, as its gap is mostly wider than G₀W₀'s and lacks spin–orbit coupling. A substrate or a dielectric would narrow the gap, and make donors and acceptors shallower. A carrier spreads over the cell if its mean weight on the outer half of the atoms is over 60% of that on all. A charge that is only such a carrier isn't counted, and a method that doesn't hold a charge has no value for its levels. A defect that is positive at mid-gap acts as a donor, and one that is negative as an acceptor, while a neutral one may still be a deep trap. There two charges are given where a level lies within 0.1 eV, and a neutral defect's spread carrier counts as given up. The screening length is 2π times the in-plane polarisability. One-electron levels are Kohn–Sham eigenvalues above that method's valence band, aligned by the far atoms with no charge correction. They're among the ten bands on either side of the last filled one, less those that spread over the cell. Without spin or spin–orbit coupling each holds two electrons. HSE06's solid reservoirs have r²SCAN+rVV10's cells, which are scaled to its own minimum unless they hold layers, chains or molecules. In a limit that is rich in one of the host's elements, the monolayer sets the other's, and no further compound is considered. A method in which the monolayer is unstable against its elements has no such limits. Heights count from the bent sheet, and nearest atoms are in Å from the defect's middle, with z along the normal. Moments are Hirshfeld's. A small v is a vacancy.", "notes": ["In HSE06 the level to the charge +2 lies well inside the valence band, and isn't listed."], "host_values": {"lattice_constants_Å": {"HSE06": [3.287], "r²SCAN+rVV10": [3.299], "rev-vdW-DF2": [3.304]}, "bonds_in_HSE06_Å": {"W–Se": [2.52]}, "band_gap_eV": {"HSE06": 2.08, "screened hybrid": 2.58, "r²SCAN+rVV10": 1.7, "rev-vdW-DF2": 1.6, "r²SCAN+rVV10 with spin–orbit coupling": 1.41, "G₀W₀ from r²SCAN, on HSE06's structure": 2.35}, "valence_band_from_the_vacuum_eV": {"HSE06": -5.47, "screened hybrid": -5.77, "r²SCAN+rVV10": -5.34, "rev-vdW-DF2": -5.31, "r²SCAN+rVV10 with spin–orbit coupling": -5.09}, "static_screening_length_in_r²SCAN+rVV10_Å": 44.1, "formation_energy_eV_per_formula_unit": {"HSE06": -1.94, "r²SCAN+rVV10": -1.62, "rev-vdW-DF2": -1.48}}, "formation_energy_when_neutral_eV": {"from diamond-structure Ge and solid Se (P3_121)": {"HSE06": 3.35, "r²SCAN+rVV10": 3.3, "rev-vdW-DF2": 3.04}, "on the two limits": "They are lower bounds, since a guest's own compounds with the host's elements may form first, which can raise them by several eV.", "W-rich, with Ge from diamond-structure Ge": {"HSE06": 2.38, "r²SCAN+rVV10": 2.49, "rev-vdW-DF2": 2.3}, "Se-rich, with Ge from diamond-structure Ge": {"HSE06": 3.35, "r²SCAN+rVV10": 3.3, "rev-vdW-DF2": 3.04}}, "charge_with_the_Fermi_level_at_mid_gap": {"HSE06": "-1", "screened hybrid": "-1", "r²SCAN+rVV10": "-1", "rev-vdW-DF2": "0 or -1"}, "charges_stable_within_the_gap": {"HSE06": [0, -1], "screened hybrid": [1, 0, -1, -2]}, "charge_transition_levels": [{"transition": "(+1/0)", "from_the_vacuum_eV": {"HSE06": -5.6, "screened hybrid": -5.59, "r²SCAN+rVV10": -5.61, "rev-vdW-DF2": -5.45, "r²SCAN+rVV10 with spin–orbit coupling": -5.48}, "above_the_valence_band_eV": {"HSE06": -0.12, "screened hybrid": 0.18, "r²SCAN+rVV10": -0.27, "rev-vdW-DF2": -0.14, "r²SCAN+rVV10 with spin–orbit coupling": -0.39}, "below_the_conduction_band_eV": {"HSE06": 2.2, "screened hybrid": 2.4, "r²SCAN+rVV10": 1.97, "rev-vdW-DF2": 1.73, "r²SCAN+rVV10 with spin–orbit coupling": 1.8}}, {"transition": "(0/-1)", "from_the_vacuum_eV": {"HSE06": -4.55, "screened hybrid": -4.63, "r²SCAN+rVV10": -4.6, "rev-vdW-DF2": -4.55, "r²SCAN+rVV10 with spin–orbit coupling": -4.58}, "above_the_valence_band_eV": {"HSE06": 0.92, "screened hybrid": 1.14, "r²SCAN+rVV10": 0.75, "rev-vdW-DF2": 0.76, "r²SCAN+rVV10 with spin–orbit coupling": 0.51}, "below_the_conduction_band_eV": {"HSE06": 1.16, "screened hybrid": 1.44, "r²SCAN+rVV10": 0.96, "rev-vdW-DF2": 0.84, "r²SCAN+rVV10 with spin–orbit coupling": 0.91}}, {"transition": "(-1/-2)", "from_the_vacuum_eV": {"HSE06": -3.33, "screened hybrid": -3.35, "r²SCAN+rVV10": -3.38, "rev-vdW-DF2": -3.54, "r²SCAN+rVV10 with spin–orbit coupling": -3.38}, "above_the_valence_band_eV": {"HSE06": 2.15, "screened hybrid": 2.42, "r²SCAN+rVV10": 1.97, "rev-vdW-DF2": 1.78, "r²SCAN+rVV10 with spin–orbit coupling": 1.71}, "below_the_conduction_band_eV": {"HSE06": -0.07, "screened hybrid": 0.16, "r²SCAN+rVV10": -0.27, "rev-vdW-DF2": -0.18, "r²SCAN+rVV10 with spin–orbit coupling": -0.3}}], "agreement_of_the_methods": "HSE06, r²SCAN+rVV10 and rev-vdW-DF2 agree on the sign of the formation energy from the elements, and span 0.31 eV, or 9% of the largest. HSE06, screened hybrid, r²SCAN+rVV10 and rev-vdW-DF2 agree on its charge at mid-gap, though a level lies close to there. From the vacuum, the 4 functionals' (+1/0) levels span 0.16 eV, or 8% of HSE06's gap. From the vacuum, the 4 functionals' (0/-1) levels span 0.08 eV, or 4% of HSE06's gap. From the vacuum, the 4 functionals' (-1/-2) levels span 0.21 eV, or 10% of HSE06's gap.", "states": [{"charge": 1, "method": "HSE06", "net_spin_μB": 1, "structure": "One Ge lies 0.46 Å outwards from a site of Se, with 3 W at 2.82 Å.", "largest_moments_μB": ["W 0.29", "W 0.26", "Ge 0.19", "W -0.08"], "Bader_charges_e": ["Ge +0.23"], "one_electron_levels_in_the_gap_eV": {"HSE06": ["0.60: up, empty, 52% on W, 29% on Se, 19% on Ge", "0.68 (×2): down, empty, 52% on W, 28% on Se, 20% on Ge"], "r²SCAN+rVV10 with spin–orbit coupling": ["0.11: empty", "0.20: empty", "0.25: empty"]}, "charge_correction_eV": 0.73, "nearest_atoms": ["Ge 0.00 0.00 2.06", "W 1.56 0.89 -0.11", "W 0.10 -1.80 -0.11", "W -1.52 0.97 -0.11", "Se 1.62 2.79 1.60", "Se -1.54 -2.76 1.61", "Se -3.16 0.04 1.61", "Se 3.23 0.00 1.60", "Se 1.67 -2.79 1.61", "Se -1.58 2.83 1.61", "Se 0.02 0.01 -1.85"], "next_states_found": [{"higher_by_eV": {"HSE06": 0.21}, "net_spin_μB": 3, "structure": "One Ge lies 0.09 Å outwards from a site of Se, with 3 W at 2.59 Å."}, {"higher_by_eV": {"HSE06": 0.31}, "net_spin_μB": 1, "structure": "One Ge lies 0.09 Å outwards from a site of Se, with 3 W at 2.59 Å. Its moments are opposed (a broken-symmetry state), so this isn't a true gap between multiplets."}]}, {"charge": 0, "method": "HSE06", "net_spin_μB": 0, "structure": "One Ge lies 0.39 Å inwards from a site of Se, with 3 W at 2.45 Å and 1 Se at 2.77 Å.", "Bader_charges_e": ["Ge +0.06"], "one_electron_levels_in_the_gap_eV": {"HSE06": ["1.33: empty, 45% on Ge, 31% on W, 24% on Se", "2.07: empty, 54% on W, 46% on Se"], "r²SCAN+rVV10 with spin–orbit coupling": ["0.70 (×2): empty"]}, "nearest_atoms": ["Ge 0.00 0.00 1.27", "W 0.00 -2.08 -0.01", "W 1.80 1.04 -0.01", "W -1.81 1.04 -0.01", "Se 0.00 0.00 -1.49", "Se -1.66 2.89 1.68", "Se -3.33 0.00 1.68", "Se -1.67 -2.88 1.68", "Se 1.67 -2.88 1.68", "Se 3.33 0.00 1.68", "Se 1.66 2.89 1.68"], "next_states_found": [{"higher_by_eV": {"HSE06": 0.08}, "net_spin_μB": 2, "structure": "One Ge lies 0.37 Å outwards from a site of Se, with 3 W at 2.76 Å."}, {"higher_by_eV": {"HSE06": 0.15}, "net_spin_μB": 0, "structure": "One Ge lies 0.36 Å outwards and 0.13 Å sideways from a site of Se, with 3 W at 2.69 and 2.79 (×2) Å."}]}, {"charge": -1, "method": "HSE06", "net_spin_μB": 1, "structure": "One Ge lies 0.06 Å inwards from a site of Se, with 3 W at 2.53 Å.", "largest_moments_μB": ["Ge 0.56", "W 0.07", "W 0.07", "W 0.07"], "Bader_charges_e": ["Ge -0.07"], "one_electron_levels_in_the_gap_eV": {"HSE06": ["0.04: up, filled, 41% on W, 37% on Ge, 22% on Se", "0.15 (×2): up, filled, 68% on W, 27% on Se, 5% on Ge", "0.21 (×2): down, filled, 64% on W, 27% on Se, 9% on Ge", "1.53: down, empty, 46% on Ge, 32% on W, 22% on Se"], "r²SCAN+rVV10 with spin–orbit coupling": ["0.17: filled", "0.92: empty"]}, "charge_correction_eV": 0.75, "nearest_atoms": ["Ge 0.00 0.00 1.59", "W 0.00 -1.95 -0.02", "W 1.68 0.97 -0.02", "W -1.69 0.97 -0.02", "Se 0.00 0.00 -1.64", "Se -1.64 2.84 1.65", "Se 1.64 -2.84 1.65", "Se -3.28 0.00 1.65", "Se -1.64 -2.84 1.65", "Se 3.28 0.00 1.65", "Se 1.64 2.85 1.65"], "next_states_found": [{"higher_by_eV": {"HSE06": 0.19}, "net_spin_μB": 1, "structure": "One Ge lies 0.27 Å outwards and 0.06 Å sideways from a site of Se, with 3 W at 2.67 and 2.71 (×2) Å."}]}, {"charge": -2, "method": "HSE06", "net_spin_μB": 0, "structure": "One Ge lies 0.17 Å outwards from a site of Se, with 3 W at 2.63 Å.", "Bader_charges_e": ["Ge -0.12"], "one_electron_levels_in_the_gap_eV": {"HSE06": ["0.62 (×3): filled, 48% on W, 28% on Ge, 24% on Se"], "r²SCAN+rVV10 with spin–orbit coupling": ["0.34 (×2): filled", "0.45 (×4): filled"]}, "charge_correction_eV": 3.08, "nearest_atoms": ["Ge 0.00 0.00 1.80", "W 0.00 -1.87 -0.05", "W -1.62 0.94 -0.05", "W 1.62 0.94 -0.05", "Se -1.63 2.81 1.63", "Se 1.62 -2.81 1.63", "Se 1.63 2.81 1.63", "Se -3.24 0.00 1.63", "Se -1.62 -2.81 1.63", "Se 3.25 0.00 1.63", "Se 0.00 0.00 -1.72"]}], "lowest_neutral_shapes_of_the_search": [{"method": "r²SCAN+rVV10, roughly, in the small cell", "above_the_lowest_eV": 0.0, "net_spin_μB": 0, "structure": "One Ge lies 0.40 Å inwards from a site of Se, with 3 W at 2.45 Å and 1 Se at 2.77 Å."}, {"method": "r²SCAN+rVV10, roughly, in the small cell", "above_the_lowest_eV": 0.09, "net_spin_μB": 2, "structure": "One Ge lies 0.36 Å outwards from a site of Se, with 3 W at 2.75 (×2) and 2.76 Å."}, {"method": "r²SCAN+rVV10, roughly, in the small cell", "above_the_lowest_eV": 0.12, "net_spin_μB": 2, "structure": "One Ge lies 0.06 Å sideways from a site of Se, with 3 W at 2.52, 2.54 and 2.60 Å."}], "run_times": ["r²SCAN+rVV10 single point in our DFT code (48 atoms): 18 s on 4 vCPUs (AMD EPYC).", "r²SCAN+rVV10 rough relaxations of the search, up to eight in turn, in our DFT code, 19 runs (48 atoms): 42 to 1,010 s each on 4 vCPUs (AMD EPYC, Intel Xeon).", "relaxations with a learned potential, and not DFT (48 atoms): 6 s on one shared H100.", "relaxations with the learned potential PET-MAD, and not DFT (48 atoms): 75 s on 16 vCPUs (AMD EPYC).", "r²SCAN+rVV10 single point in our DFT code, 7 runs (108 atoms): 36 to 181 s each on 16 vCPUs (AMD EPYC).", "r²SCAN+rVV10 relaxation in our DFT code, 13 runs (108 atoms): 77 to 256 s each on 16 vCPUs (AMD EPYC, Intel Xeon).", "HSE06 single point in our DFT code (108 atoms): 14 s on one H200.", "HSE06 relaxation in our DFT code, 9 runs (108 atoms): 157 to 485 s each on 16 vCPUs (AMD EPYC, Intel Xeon).", "HSE06 relaxation in our DFT code, 5 runs (108 atoms): 13 to 23 s each on one H200.", "HSE06 relaxation in our DFT code, 2 runs (108 atoms): 17 to 34 s each on one H100.", "HSE06 search for a lower electronic state in our DFT code, 2 runs (108 atoms): 42 to 53 s each on one H100.", "r²SCAN+rVV10 search for a lower electronic state in our DFT code, 6 runs (108 atoms): 285 to 506 s each on 16 vCPUs (AMD EPYC).", "screened hybrid single point in our DFT code (108 atoms): 24 s on one H100.", "screened hybrid single point with a search for a lower electronic state in our DFT code (108 atoms): 53 s on one H100.", "rev-vdW-DF2 single point in our DFT code (108 atoms): 27 s on 16 vCPUs (AMD EPYC).", "rev-vdW-DF2 relaxation with a search for a lower electronic state in our DFT code, 5 runs (108 atoms): 76 to 225 s each on 16 vCPUs (AMD EPYC, Intel Xeon).", "r²SCAN+rVV10 spin–orbit single point in our DFT code (108 atoms): 14 s on one H100.", "r²SCAN+rVV10 spin–orbit single point with a search for a lower electronic state in our DFT code (108 atoms): 23 s on one H100.", "HSE06 search for a lower electronic state in our DFT code, 4 runs (108 atoms): 33 to 58 s each on one H200.", "screened hybrid single point with a search for a lower electronic state in our DFT code, 4 runs (108 atoms): 43 to 114 s each on one H200.", "r²SCAN+rVV10 spin–orbit single point with a search for a lower electronic state in our DFT code, 4 runs (108 atoms): 18 to 45 s each on one H200."]}